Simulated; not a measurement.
{"formula": "CdO", "space_group": "Fm-3m", "property": "the electronic and static permittivities, Born charges and optical vibrations at Γ", "method": {"name": "the dielectric response, starting from the crystal as relaxed in PBE0", "program": "our DFT code", "run_in": "PBE0", "as_run": ["Our DFT code calculated the response to a field and the vibrations at Γ by perturbation theory in PBE0, for the relaxed crystal."], "by_quantity": ["birefringence: PBE0, of the electrons alone, at long wavelengths; in size", "refractive index: PBE0, of the electrons alone, at long wavelengths"], "in_general": "Perturbation theory gives the electronic permittivity and, except in most magnets, the Born charges. Where it can't take the ground state's functional, another stands in. Harmonic vibrations give the ions' part. Against measurements, r²SCAN's electronic permittivity was typically 5% off (HSE06's 2%), at worst 31% high or 66% low, and the top frequency 3%. Across 120 crystals, r²SCAN's static permittivity was typically 4% off below 20, and 21% above. Our DFT code gives the electrons' response and force constants. A repeat uses VASP. Our own scripts take slopes where runs give only forces or Berry phases, impose symmetry and sum rules, find the modes, and apply Gonze and Lee's formulas."}, "notes": ["Our DFT code calculated the response to a field and the vibrations at Γ by perturbation theory in PBE0, for the relaxed crystal."], "values": {"electronic_permittivity": 5.13, "static_permittivity": 18.4, "refractive_index": 2.264, "birefringence": 0, "lowest_optical_vibration_at_Γ_in_cm⁻¹": 250, "highest_vibration_at_Γ_without_the_longitudinal_shift_in_cm⁻¹": 250, "highest_vibration_at_Γ_with_the_longitudinal_shift_in_cm⁻¹": 474}, "structure": {"cell": {"a": 4.704}, "sites": [["Cd", "4a", 0, 0, 0], ["O", "4b", 0.5, 0.5, 0.5]], "relaxed_in": "PBE0", "starting_structure": "a measured one from the Crystallography Open Database"}, "notes_on_the_results": {"notes": ["Electronic permittivity ε∞, with the ions held: 5.13. Well below the gap and above the vibrations, the mean gives a refractive index of 2.264.", "Born charges in e, as means over directions: Cd +2.48, O −2.48.", "Static permittivity, with the ions free and the cell held: 18.4. The ions' part comes from the vibration at 250 cm⁻¹, whose kinetic energy is 88% O and 12% Cd.", "Optical vibrations at Γ, without the longitudinal shift, in cm⁻¹: 250* (×3). Those marked * are infrared-active. With the field that a long polar wave brings, the highest frequency in any direction is 474 cm⁻¹."]}, "run_times": {"this_calculation": ["Our DFT code, PBE0 DFPT Γ-point phonons with their ground state (2 atoms, 10×10×10 k-mesh): 27 s on 16 vCPUs (Intel Xeon).", "Our DFT code, PBE0 single point (2 atoms, 7×7×7 k-mesh): 4 s on 16 vCPUs (Intel Xeon).", "Our DFT code, PBE0 DFPT permittivity and Born charges with their ground state, 2 runs (2 atoms): 13 s (7×7×7 k-mesh) and 1.9 min (11×11×11 k-mesh) on 16 vCPUs (Intel Xeon).", "Together these used 42 vCPU-minutes."]}}